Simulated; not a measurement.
{"material": "amorphous SiO₂/largely crystalline HfO₂ with an oxide layer of 50% Ba and 50% Nd", "family": "dipole layers between amorphous silica and largely crystalline hafnia", "design": {"dopant": "Ba", "codopant": "Nd", "share": 50}, "added_cations_1e14_per_cm2": {"Ba": 3.63, "Nd": 3.63}, "method": "Learned potentials made this structure. NEP89 quenched the two films, and PET-MAD relaxed them, and then, with every mass set to 25 u, melted the middle of the stack at 5000 K, held it at 3200 K for 4.5 ps, cooled it to 1400 K in 9 ps and then to 100 K, and relaxed it. r²SCAN in our DFT code at 500 eV (PAW, Γ point, dipole correction) then relaxed it for up to 12 steps, towards 0.12 eV/Å. Atoms tagged 0 stayed where the potentials put them, and those tagged 2 moved as one body. The undoped stacks' and crystalline oxides' values were calculated beforehand in our DFT code, with the same PAW files. A threshold shift is the vacuum step of a blank, which is the same stack with a layer of HfO₂, less this stack's. The learned potential is poor for open 4f shells, so it melted La in place of Nd, and only the DFT relaxation tells the two apart. There Nd is trivalent, with its 4f electrons held in the core, so their levels are left out of the gap.", "check_against_measurements": "This method missed its check: for six elements, differences between mean shifts were 0.32 V off, where 0.25 was allowed and predicting no change gives 0.44. That supports a large change's direction, and not its size. The other quantities are unchecked. No measured shift was compared for Ba. No measured shift was compared for Nd.", "limits": "There is no silicon channel, gate metal or fixed charge, and the layer was put at the interface by hand. The potentials have no explicit long-range electrostatics. PET-MAD's energies favour large dipoles more than r²SCAN's do, so it probably exaggerates differences between layers. The slab's free faces can set its gap. The melt's height is fixed by an assumed volume for each oxide, which the added thickness mostly repeats.", "note": "This is one small glass. Its step scatters from glass to glass by 0.6 to 1.2 V, depending on the layer, so only the mean of many is a prediction. A state's shares are as our DFT code divides it among the atoms, and another division would give other shares.", "caution": "Some of these results are doubtful; see the notes after them.", "zero_of_the_shifts": "The blank only adds HfO₂ to HfO₂, which should shift nothing, yet its vacuum step lies 0.26 ± 0.05 V from that of the stack with no layer, for an unknown cause. So the zero of these shifts is unsure by about that much, and those from the blank were mostly more negative than the measured ones.", "threshold_shift_of_all_cells_V": {"mean": -1.04, "standard_error": 0.076, "cells": 128, "mean_from_the_stack_with_no_layer": -0.775}, "r2SCAN": {"vacuum_step_hafnia_less_silica_eV": 1.502, "slab_gap_eV": 1.269, "highest_filled_state_shares": {"O": 0.95, "Si": 0.0, "Hf": 0.05, "Ba": 0.0, "Nd": 0.0}, "lowest_empty_state_shares": {"O": 0.52, "Si": 0.47, "Hf": 0.0, "Ba": 0.0, "Nd": 0.0}, "threshold_shift_V": -2.867, "largest_force_left_eV_per_angstrom": 0.074, "dopants": {"Ba": {"effective_coordination_number": 5.16, "oxygen_bond_angstrom": 2.667, "share_of_its_oxygens_on_Si": 0.58, "share_of_its_oxygens_on_Hf": 0.54}, "Nd": {"effective_coordination_number": 5.67, "oxygen_bond_angstrom": 2.383, "share_of_its_oxygens_on_Si": 0.45, "share_of_its_oxygens_on_Hf": 0.6}}, "Si_O_Si_bridges": 40, "oxygens_on_one_Si": 15, "O_O_bonds": 0}, "structure_from_the_learned_potentials": {"cell_angstrom": [10.5, 10.5, 30.0], "elements": "O O O O O Si Si O Si Si Si Si O O O O O O Si O O O Si O Si Si O Si Si O O O O O O Si O O O O Si O O O O Si Si Si O O O Si Si Si O O O O O O O Si O O O Si O O Si Si O O Hf O O O Hf Hf O O O O Hf O O Hf O O Hf O Hf O O O Hf O O O O O Hf Hf O O O O O O O Hf O O O O O O O Hf Hf Hf Hf O O O O O Hf O O Hf Hf O O Hf Hf O O Hf Hf O Hf Hf O O O Ba Nd Ba O O O Nd O O O Nd Ba Nd O O Ba O", "tags": "000111011101001011000011101100111010001100010100101011000010011110001111122112112121112111222211122221122222211211121122211122222212112112111221111111111111111111", "positions_angstrom": [[0.65, 7.372, 8.831], [7.923, 1.244, 9.06], [8.606, 9.774, 6.046], [1.647, 2.367, 13.987], [3.256, 10.246, 10.822], [8.272, 6.458, 10.019], [7.054, 9.508, 6.489], [7.472, 5.972, 11.341], [8.831, 2.52, 8.91], [8.03, 5.057, 12.624], [3.577, 5.791, 7.422], [2.836, 9.128, 14.655], [9.646, 9.429, 8.354], [1.666, 3.479, 5.494], [9.008, 7.864, 10.329], [0.365, 2.667, 7.593], [2.547, 5.246, 13.79], [2.3, 6.487, 11.414], [6.63, 6.561, 7.224], [2.725, 1.775, 7.116], [2.504, 6.864, 6.822], [7.392, 6.573, 8.669], [0.993, 1.0, 13.451], [1.132, 1.06, 11.762], [5.312, 3.92, 16.756], [6.426, 0.661, 8.797], [5.706, 0.608, 10.189], [10.189, 4.3, 10.738], [10.016, 9.482, 6.786], [9.395, 3.806, 5.722], [9.675, 2.79, 10.189], [9.436, 5.342, 9.759], [2.013, 10.287, 13.879], [0.58, 0.2, 6.603], [4.798, 1.259, 12.476], [1.262, 1.297, 7.606], [8.175, 3.65, 8.035], [7.003, 2.709, 5.795], [6.981, 3.975, 13.066], [1.254, 4.292, 10.556], [0.353, 3.848, 6.446], [1.536, 0.612, 9.034], [5.041, 6.431, 7.513], [1.773, 6.449, 18.877], [3.737, 4.37, 6.676], [2.021, 6.552, 13.048], [5.783, 1.675, 6.105], [3.136, 2.977, 6.111], [9.491, 4.386, 12.184], [4.432, 2.27, 5.378], [8.376, 6.143, 13.795], [7.929, 3.869, 6.448], [2.674, 5.171, 10.48], [1.698, 0.087, 10.604], [6.676, 9.743, 8.062], [6.801, 7.912, 6.32], [5.627, 1.62, 7.739], [6.175, 0.134, 5.663], [5.515, 9.227, 11.986], [0.434, 5.36, 7.063], [0.163, 8.031, 6.369], [10.274, 8.515, 9.562], [0.698, 9.296, 10.605], [6.142, 5.301, 16.553], [4.38, 9.467, 15.004], [0.928, 6.899, 7.276], [2.892, 5.455, 8.853], [7.207, 5.324, 6.338], [4.759, 0.014, 11.459], [9.752, 6.847, 14.449], [9.248, 8.33, 14.845], [3.831, 4.321, 11.129], [8.829, 10.155, 15.555], [1.489, 0.117, 22.61], [10.233, 8.222, 24.62], [6.732, 1.261, 21.001], [3.236, 7.8, 19.383], [3.236, 1.534, 23.093], [2.058, 8.882, 16.052], [10.14, 9.297, 20.215], [6.738, 0.164, 24.564], [10.283, 0.022, 16.828], [10.234, 6.782, 23.096], [5.089, 1.35, 18.986], [6.782, 6.476, 20.931], [8.558, 5.322, 20.438], [4.985, 7.897, 22.806], [7.44, 9.398, 16.88], [1.393, 10.328, 20.526], [3.334, 4.0, 20.556], [4.986, 9.37, 24.194], [8.496, 5.368, 22.61], [3.235, 0.164, 24.566], [8.482, 7.894, 22.808], [3.174, 2.48, 19.113], [3.202, 6.541, 21.029], [7.266, 0.727, 14.944], [6.732, 8.223, 24.622], [4.985, 2.648, 22.802], [6.737, 5.413, 24.565], [4.986, 4.12, 24.193], [1.479, 5.163, 20.416], [4.77, 6.525, 18.975], [10.238, 5.413, 24.57], [3.236, 5.415, 24.568], [3.236, 8.224, 24.62], [8.497, 0.117, 22.61], [1.488, 5.367, 22.61], [10.238, 0.162, 24.568], [10.212, 2.608, 19.088], [10.255, 4.008, 20.58], [8.486, 2.645, 22.808], [3.234, 9.219, 20.851], [10.223, 6.458, 20.936], [1.528, 3.69, 18.851], [1.485, 7.895, 22.809], [8.458, 6.254, 18.608], [1.706, 0.03, 17.223], [3.234, 6.784, 23.095], [6.733, 6.784, 23.096], [1.486, 9.37, 24.195], [2.893, 7.82, 13.65], [6.442, 3.96, 20.434], [10.102, 3.043, 17.116], [4.99, 0.121, 22.609], [10.238, 2.973, 24.617], [8.486, 9.368, 24.195], [6.734, 2.974, 24.619], [1.488, 2.645, 22.806], [1.488, 4.119, 24.195], [8.547, 10.415, 20.559], [3.238, 2.973, 24.619], [10.264, 1.265, 20.992], [4.946, 5.255, 20.526], [6.735, 1.535, 23.094], [8.495, 1.192, 19.005], [6.846, 9.339, 20.248], [8.489, 4.119, 24.194], [4.98, 10.371, 20.426], [3.228, 1.256, 20.836], [6.857, 2.417, 19.283], [10.237, 1.532, 23.093], [4.987, 5.37, 22.608], [3.109, 1.41, 17.101], [9.96, 0.664, 13.897], [5.676, 7.552, 13.685], [5.497, 0.474, 16.495], [10.358, 7.76, 17.904], [1.346, 1.185, 18.983], [0.432, 6.866, 13.319], [8.424, 3.746, 18.99], [8.408, 4.51, 16.753], [1.849, 9.227, 18.723], [4.296, 3.878, 18.04], [10.134, 5.97, 15.747], [6.641, 7.766, 18.517], [7.568, 1.504, 12.662], [3.786, 3.228, 13.191], [4.679, 9.21, 18.67], [6.506, 2.789, 17.186], [1.792, 4.049, 16.137], [4.556, 3.391, 15.424]]}, "structure_after_r2SCAN": {"cell_angstrom": [10.5, 10.5, 30.0], "elements": "O O O O O Si Si O Si Si Si Si O O O O O O Si O O O Si O Si Si O Si Si O O O O O O Si O O O O Si O O O O Si Si Si O O O Si Si Si O O O O O O O Si O O O Si O O Si Si O O Hf O O O Hf Hf O O O O Hf O O Hf O O Hf O Hf O O O Hf O O O O O Hf Hf O O O O O O O Hf O O O O O O O Hf Hf Hf Hf O O O O O Hf O O Hf Hf O O Hf Hf O O Hf Hf O Hf Hf O O O Ba Nd Ba O O O Nd O O O Nd Ba Nd O O Ba O", "tags": "000111011101001011000011101100111010001100010100101011000010011110001111122112112121112111222211122221122222211211121122211122222212112112111221111111111111111111", "positions_angstrom": [[0.65, 7.372, 8.831], [7.923, 1.244, 9.06], [8.606, 9.774, 6.046], [1.616, 2.47, 13.866], [3.26, 10.198, 10.796], [8.289, 6.453, 10.006], [7.054, 9.508, 6.489], [7.476, 5.945, 11.294], [8.803, 2.538, 8.949], [8.041, 5.059, 12.586], [3.577, 5.791, 7.422], [2.83, 9.214, 14.513], [9.646, 9.429, 8.354], [1.666, 3.479, 5.494], [9.011, 7.864, 10.322], [0.365, 2.667, 7.593], [2.594, 5.339, 13.622], [2.338, 6.563, 11.285], [6.63, 6.561, 7.224], [2.725, 1.775, 7.116], [2.504, 6.864, 6.822], [7.392, 6.573, 8.669], [0.967, 1.102, 13.337], [1.15, 1.144, 11.657], [5.378, 4.069, 16.443], [6.426, 0.661, 8.797], [5.696, 0.59, 10.171], [10.222, 4.326, 10.728], [10.016, 9.482, 6.786], [9.395, 3.806, 5.722], [9.683, 2.814, 10.192], [9.461, 5.348, 9.723], [1.992, 10.39, 13.769], [0.58, 0.2, 6.603], [4.733, 1.299, 12.41], [1.262, 1.297, 7.606], [8.175, 3.65, 8.035], [7.003, 2.709, 5.795], [7.018, 3.96, 13.01], [1.282, 4.308, 10.546], [0.353, 3.848, 6.446], [1.536, 0.612, 9.034], [5.041, 6.431, 7.513], [1.846, 6.585, 18.533], [3.737, 4.37, 6.676], [2.067, 6.656, 12.913], [5.783, 1.675, 6.105], [3.136, 2.977, 6.111], [9.525, 4.424, 12.163], [4.432, 2.27, 5.378], [8.401, 6.167, 13.723], [7.929, 3.869, 6.448], [2.707, 5.19, 10.469], [1.717, 0.087, 10.594], [6.676, 9.743, 8.062], [6.801, 7.912, 6.32], [5.627, 1.62, 7.739], [6.175, 0.134, 5.663], [5.54, 9.255, 12.016], [0.434, 5.36, 7.063], [0.163, 8.031, 6.369], [10.281, 8.518, 9.572], [0.696, 9.311, 10.605], [6.177, 5.464, 16.187], [4.351, 9.592, 14.912], [0.928, 6.899, 7.276], [2.892, 5.455, 8.853], [7.207, 5.324, 6.338], [4.748, 0.005, 11.468], [9.776, 6.968, 14.268], [9.218, 8.455, 14.524], [3.873, 4.334, 11.076], [8.794, 10.227, 15.37], [1.539, 0.274, 22.282], [10.283, 8.38, 24.292], [6.793, 1.43, 20.676], [3.292, 7.957, 19.048], [3.286, 1.691, 22.765], [2.017, 8.914, 15.871], [10.195, 9.469, 19.924], [6.787, 0.321, 24.237], [10.273, 0.112, 16.599], [10.284, 6.939, 22.768], [5.159, 1.496, 18.671], [6.832, 6.644, 20.585], [8.62, 5.481, 20.132], [5.034, 8.054, 22.478], [7.431, 9.357, 16.627], [1.449, 10.492, 20.213], [3.394, 4.146, 20.238], [5.035, 9.527, 23.867], [8.546, 5.526, 22.283], [3.285, 0.322, 24.238], [8.532, 8.052, 22.481], [3.235, 2.622, 18.8], [3.247, 6.699, 20.691], [7.219, 0.779, 14.804], [6.781, 8.38, 24.295], [5.035, 2.805, 22.475], [6.787, 5.57, 24.237], [5.035, 4.277, 23.866], [1.545, 5.312, 20.1], [4.814, 6.676, 18.635], [10.288, 5.571, 24.242], [3.285, 5.572, 24.24], [3.286, 8.382, 24.293], [8.546, 0.274, 22.283], [1.538, 5.524, 22.283], [10.287, 0.32, 24.24], [10.256, 2.769, 18.776], [10.315, 4.176, 20.271], [8.536, 2.803, 22.48], [3.312, 9.365, 20.534], [10.271, 6.63, 20.573], [1.59, 3.828, 18.566], [1.535, 8.052, 22.482], [8.464, 6.391, 18.273], [1.715, 0.181, 16.928], [3.284, 6.942, 22.767], [6.783, 6.941, 22.768], [1.536, 9.527, 23.868], [2.93, 7.93, 13.494], [6.46, 4.11, 20.115], [10.141, 3.24, 16.821], [5.04, 0.278, 22.282], [10.287, 3.13, 24.29], [8.536, 9.526, 23.867], [6.784, 3.131, 24.291], [1.538, 2.802, 22.478], [1.538, 4.276, 23.867], [8.605, 10.598, 20.244], [3.288, 3.13, 24.292], [10.31, 1.436, 20.658], [4.985, 5.408, 20.204], [6.784, 1.693, 22.767], [8.539, 1.349, 18.666], [6.903, 9.512, 19.948], [8.539, 4.276, 23.867], [5.035, 10.521, 20.122], [3.276, 1.405, 20.5], [6.911, 2.585, 18.968], [10.287, 1.689, 22.766], [5.036, 5.527, 22.281], [3.194, 1.488, 16.816], [9.928, 0.768, 13.723], [5.807, 7.67, 13.897], [5.481, 0.52, 16.392], [10.386, 7.929, 17.72], [1.38, 1.339, 18.646], [0.461, 6.943, 13.143], [8.474, 3.905, 18.716], [8.436, 4.742, 16.549], [1.914, 9.405, 18.436], [4.365, 4.029, 17.734], [10.174, 6.163, 15.602], [6.686, 7.896, 18.351], [7.506, 1.523, 12.555], [3.699, 3.24, 13.103], [4.75, 9.381, 18.326], [6.577, 2.966, 16.876], [1.81, 4.361, 15.987], [4.572, 3.536, 15.151]]}, "notes_on_the_results": {"known_limit": "Where our DFT code holds a lanthanide's 4f shell in the core, it uses pslibrary's PAW files with an added f projector. That projector was set by agreement with VASP, so a repeat in VASP isn't wholly independent. "}, "run_times": ["melt and quench of 2 cells with the learned potential PET-MAD, 64 runs (162 atoms): 2,136 to 4,537 s each on 4 vCPUs (AMD EPYC, Intel Xeon).", "r²SCAN relaxation in our DFT code, 128 runs (162 atoms): 134 to 1,223 s each on 16 vCPUs (AMD EPYC, Intel Xeon).", "HSE06 single point in our DFT code, 4 runs (162 atoms): 414 to 756 s each on 16 vCPUs (AMD EPYC, Intel Xeon)."]}